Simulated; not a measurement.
{"formula": "Ru5GaGe4", "space_group": "P4/mmm", "property": "optical response and colour of a metal", "method": {"name": "r²SCAN", "program": "dft", "known_error": "In our tests on 21 metals, its reflectance near 633 nm missed the measured one by 4 percentage points in the median, but by 19 to 28 in copper, TiN and AuAl₂, and in an earlier test by 38 in VN."}, "notes": ["The spectrum is that of independent particles, without local fields or spin–orbit coupling. The free electrons' damping isn't calculated, but taken as 0.1 eV. The transitions between bands are smeared by 0.1 eV, and their lifetimes, which would smooth peaks and dips, are left out.", "A reflectance is a flat surface's at normal incidence, and the colour is that of its mirror reflection in daylight. They and ε are means over polarisations. The film is free-standing and has that mean ε, and the sunlight is AM1.5G. The sphere is far smaller than the wavelength, and a value for a range is a mean over photon energy. The dip is the lowest clear local minimum from 390 to 750 nm, and its place is only rough.", "The lowest plasmon is taken as the first energy at which ε₁ rises through zero with an ε₂ under 2, or under 5 if that zero is sharp. The strongest peak of energy loss can lie far higher. Over 8 eV ε₁ often grazes zero, so the plasmon can be many eV wide, and another zero could have counted. Its energy hasn't been tested against measurement."], "values": {"unscreened_plasma_energy_of_free_electrons_eV": 6.04, "least_unscreened_plasma_energy_over_polarisations_eV": 5.28, "polarisation_of_plasmon_and_onset": "across c", "lowest_plasmon_eV": 20.73, "interband_onset_eV": null, "reflectance_percent": {"450 nm": 52, "550 nm": 45, "633 nm": 42, "650 nm": 42}, "permittivity_at_633_nm": {"ε1": 5.9, "ε2": 14}, "dip_in_reflectance": {"wavelength_nm": 720, "reflectance_percent": 41}, "interband_ε2": {"0.5 eV": 34, "0.75 eV": 22, "1 eV": 13, "1.25 eV": 9.4, "1.5 eV": 9.7, "2 eV": 13, "3 eV": 16, "5 eV": 6.9}, "colour_CIELAB": {"L*": 73, "a*": -1, "b*": -7, "C*": 7}, "sunlight_absorbed_by_an_opaque_piece_percent": 42, "daylight_through_a_10_nm_film_percent": 27, "width_of_hyperbolic_range_eV": 0.0, "absorption_of_a_small_sphere_in_water_um2_per_um3": {"400 to 700 nm": 12, "700 to 1350 nm": 8.8}, "mean_interband_ε2_from_800_to_2500_nm": 16}, "structure": {"cell": {"a": 3.004, "c": 15.029}, "sites": [["Ru", "1a", 0, 0, 0], ["Ru", "2g", 0, 0, 0.1988], ["Ru", "2g", 0, 0, 0.3968], ["Ga", "1d", 0.5, 0.5, 0.5], ["Ge", "2h", 0.5, 0.5, 0.1008], ["Ge", "2h", 0.5, 0.5, 0.3033]], "relaxed_in": "r²SCAN", "starting_structure": "a calculated one from the Alexandria database"}, "ground_state": {"method": "r²SCAN", "program": "dft", "energy_above_hull_meV_per_atom": 22, "magnetic_order": "none"}, "notes_on_the_results": {"notes": ["The free electrons' plasma energy is 6.04 eV (6.4 across c and 5.3 along c). The plasmon is given for light polarised across c, where the crystal conducts best. That polarisation's ε₁ first rises through zero at 1.55 eV, but with an ε₂ of 9.8 that is too damped to count as a plasmon. The lowest zero that is sharp, or has little loss, is the plasmon at 20.73 eV.", "Up to 8 eV, the mean ε₂ of the transitions between bands has local peaks of 22 at 2.6 eV and 16 at 7.2 eV. For light polarised across c, the ε₂ of the transitions between bands is already over 1 at 0.3 eV, the lowest energy that is looked at, so no onset is given. A clear window, in which it stays under 1 just above the plasmon, is looked for only where the plasmon lies under 5 eV.", "At 633 nm, depending on the polarisation, it reflects 41% across c and 44% along c, a contrast of 3 points.", "Between 0.5 and 5 eV, a small sphere of it in water absorbs with its most prominent peak at 4.76 eV, where its cross-section for each volume is 53 μm² per μm³ and ε is 0.55 + 6.8i. The sphere's plasmon needs ε₁ near −3.5 and a small ε₂.", "From 2.96 eV to 3.16 eV, ε₁ is negative for one polarisation and positive for another, and that is the widest of several such stretches. But to count as hyperbolic it has to be larger in size than ε₂ in both, and no such range is 0.05 eV wide. Within that stretch it comes nearest at 3.08 eV, where ε is 2.5 + 15i across c and −0.62 + 15i along c."]}, "run_times": {"this_property": ["r²SCAN single point with independent-particle optics (10 atoms, 392 k-points, 143 bands, k·p interpolation between the k-points): 2.0 min on 4 vCPUs (AMD EPYC)."]}}